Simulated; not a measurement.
{"material": "amorphous B₀.₆Si₀.₄O₁.₇ on GaN", "family": "amorphous insulators on GaN and silicon carbide", "design": {"channel": "GaN", "host": "B", "guest": "Si", "share": 0.4, "nitrogen": 0}, "what": "one cell of amorphous B₀.₆Si₀.₄O₁.₇", "formula": "B28O80Si19", "method": "Quenched from the melt with the learned potential PET-MAD, which also gave the vibrations, and relaxed with its cell in r²SCAN (our DFT code). The gap with vibrations is from one snapshot, so its difference from the gap at rest is noisy. A gap is at Γ. It passes over one filled level for every 20 anions, and up to as many empty ones that are spread over fewer than ten atoms. The optical permittivity is from r²SCAN in VASP.", "check_against_measurements": {"summary": "Barriers for holes were compared with 18 photoemission values from three groups, mostly of simple oxides on GaN. A change of insulator within one group's values was 0.63 eV off, against 1.03 eV for predicting no change, but among the metal oxides alone it was hardly better than predicting no change. Barriers for electrons failed the same check (1.6 eV off, no better than no change), and oxynitrides, the interface's own dipole and the other properties are unchecked.", "properties": {"barrier for holes": {"bar": "missed, with an error in a change of 0.63 eV, where 0.5 was allowed and predicting no change gives 1.03", "least_change_taken_as_resolved": "0.65 eV"}}, "failed": {"barrier for electrons": "an error in a change of 1.63 eV, against a bar of 0.50 and 1.60 for predicting no change"}}, "known_limit": "Against 12 measured cases on GaN and SiC, ten of this method's conduction edges were within about 0.8 eV, as often high as low. MgO's was about 3 eV too low, and that of an oxide of Al and Ti 1.5 eV too high. So a change in the barrier for electrons between insulators was no better than predicting none.", "caveats": ["By our own rule, a cell is partly crystallised if its cations' strongest Bragg peak is over half a perfect crystal's. Glassy ones have 0.15 to 0.4 of it, and some lie between.", "The hybrid's gaps of these glasses can miss those of real films by about 2 eV either way. Silica's is 9.9 eV against a measured 8.9 (Afanas'ev and Stesmans, 2000), and MgO's barriers on GaN are 2.3 eV for holes and 0.1 for electrons, against a measured 1.2 and 2.8 (Supardan and colleagues, 2019)."], "quench_ps": 13.8, "partly_crystallised": false, "density_g_cm3": 1.902, "optical_permittivity_zz": 2.016, "gap_ev": {"r2scan": 6.381, "hse06": 7.489, "dielectric_dependent_pbe0": 10.787, "dielectric_dependent_pbe0_with_vibrations": 10.45}, "cations": {"B": {"anions_around": 2.964, "median_bond_angstrom": 1.369}, "Si": {"anions_around": 4.0, "median_bond_angstrom": 1.616}}, "largest_force_left_ev_angstrom": 0.045, "structure_from_learned_potential": {"lattice_angstrom": [[12.346, 0.0, 0.0], [0.0, 12.346, 0.0], [0.0, 0.0, 12.346]], "sites_fractional": [["B", 0.8455, 0.6976, 0.0636], ["O", 0.3885, 0.9443, 0.3779], ["O", 0.2298, 0.1621, 0.1054], ["Si", 0.1414, 0.7335, 0.7529], ["Si", 0.8522, 0.8967, 0.809], ["B", 0.9788, 0.5591, 0.3437], ["O", 0.6064, 0.1466, 0.5031], ["B", 0.6373, 0.9698, 0.0095], ["O", 0.6636, 0.4848, 0.1487], ["O", 0.6577, 0.9575, 0.3955], ["O", 0.2287, 0.828, 0.7341], ["O", 0.009, 0.8103, 0.3887], ["Si", 0.6264, 0.0851, 0.39], ["O", 0.5455, 0.3154, 0.1736], ["B", 0.0012, 0.7045, 0.3653], ["O", 0.7858, 0.7866, 0.0929], ["B", 0.3234, 0.2838, 0.4147], ["O", 0.9517, 0.3957, 0.9566], ["O", 0.3254, 0.7373, 0.382], ["O", 0.0918, 0.2579, 0.0096], ["O", 0.4462, 0.1093, 0.6044], ["B", 0.3103, 0.6396, 0.4311], ["O", 0.5146, 0.0845, 0.3221], ["O", 0.6151, 0.8776, 0.0674], ["O", 0.1816, 0.8943, 0.4186], ["O", 0.8827, 0.7222, 0.5789], ["O", 0.3792, 0.4114, 0.1579], ["O", 0.6118, 0.5349, 0.9488], ["Si", 0.4925, 0.2895, 0.7565], ["B", 0.3237, 0.8242, 0.6787], ["O", 0.1059, 0.4832, 0.5826], ["O", 0.8433, 0.1646, 0.976], ["Si", 0.8723, 0.2343, 0.5884], ["Si", 0.4867, 0.6698, 0.7259], ["Si", 0.7606, 0.7317, 0.5301], ["O", 0.8859, 0.0054, 0.8755], ["B", 0.9248, 0.0197, 0.5053], ["B", 0.4592, 0.5061, 0.3856], ["O", 0.9557, 0.7047, 0.043], ["O", 0.0258, 0.9769, 0.4862], ["B", 0.5945, 0.5888, 0.5314], ["O", 0.2652, 0.8685, 0.2225], ["O", 0.741, 0.293, 0.8819], ["B", 0.175, 0.3073, 0.2844], ["Si", 0.4423, 0.0008, 0.6753], ["B", 0.8222, 0.0586, 0.9506], ["O", 0.8073, 0.2427, 0.7043], ["O", 0.4499, 0.5913, 0.8227], ["B", 0.4351, 0.0106, 0.3011], ["O", 0.5459, 0.604, 0.6299], ["B", 0.7927, 0.3154, 0.7864], ["O", 0.2682, 0.3366, 0.0203], ["Si", 0.6705, 0.356, 0.1709], ["O", 0.4174, 0.4438, 0.9723], ["O", 0.7332, 0.2893, 0.0758], ["O", 0.8352, 0.4196, 0.7781], ["O", 0.4843, 0.4215, 0.3188], ["O", 0.5646, 0.762, 0.7787], ["O", 0.7973, 0.6013, 0.0373], ["B", 0.1996, 0.27, 0.085], ["O", 0.0432, 0.7527, 0.6684], ["B", 0.9422, 0.7874, 0.6453], ["O", 0.6174, 0.6909, 0.0976], ["O", 0.0964, 0.738, 0.8765], ["O", 0.307, 0.4588, 0.6482], ["B", 0.6734, 0.7865, 0.0876], ["B", 0.535, 0.1736, 0.5822], ["O", 0.8343, 0.9773, 0.4605], ["Si", 0.4616, 0.0899, 0.8983], ["B", 0.9916, 0.3504, 0.3399], ["O", 0.075, 0.6168, 0.3668], ["O", 0.5539, 0.0234, 0.9623], ["O", 0.3655, 0.1273, 0.9766], ["O", 0.0991, 0.3319, 0.3605], ["O", 0.8862, 0.7847, 0.8669], ["O", 0.9072, 0.647, 0.3358], ["O", 0.5158, 0.1971, 0.8468], ["O", 0.7412, 0.0059, 0.0033], ["O", 0.1908, 0.616, 0.7267], ["O", 0.5644, 0.9537, 0.674], ["O", 0.9798, 0.3097, 0.5938], ["O", 0.9517, 0.4542, 0.3336], ["O", 0.2748, 0.2674, 0.3227], ["O", 0.3575, 0.915, 0.6262], ["B", 0.2902, 0.351, 0.6749], ["O", 0.9041, 0.8847, 0.688], ["Si", 0.5037, 0.4916, 0.8885], ["Si", 0.9448, 0.4592, 0.8355], ["Si", 0.0789, 0.3727, 0.6485], ["O", 0.3639, 0.2957, 0.7343], ["O", 0.0462, 0.4084, 0.7723], ["O", 0.5423, 0.5447, 0.4465], ["Si", 0.9765, 0.7024, 0.9134], ["Si", 0.2159, 0.5484, 0.6169], ["O", 0.541, 0.402, 0.8011], ["O", 0.9528, 0.5851, 0.8579], ["O", 0.6918, 0.8024, 0.615], ["O", 0.7621, 0.8019, 0.4198], ["O", 0.3576, 0.549, 0.3875], ["O", 0.9148, 0.1122, 0.5668], ["O", 0.1557, 0.3218, 0.1797], ["O", 0.2703, 0.9816, 0.0641], ["O", 0.7956, 0.2791, 0.4912], ["B", 0.7695, 0.2491, 0.9796], ["B", 0.3549, 0.3947, 0.0497], ["O", 0.5588, 0.2601, 0.6466], ["O", 0.25, 0.6326, 0.5232], ["Si", 0.2894, 0.8591, 0.3526], ["O", 0.3717, 0.2977, 0.5], ["B", 0.3101, 0.9487, 0.1606], ["O", 0.4099, 0.0186, 0.8012], ["B", 0.2892, 0.0919, 0.047], ["B", 0.7534, 0.9119, 0.4246], ["Si", 0.6344, 0.8541, 0.7179], ["B", 0.0723, 0.8925, 0.4305], ["O", 0.3838, 0.7316, 0.675], ["O", 0.7319, 0.3475, 0.2862], ["O", 0.7292, 0.1473, 0.3347], ["O", 0.7016, 0.6167, 0.5158], ["O", 0.7219, 0.9006, 0.8026], ["B", 0.0231, 0.3249, 0.9843], ["O", 0.3992, 0.0067, 0.1967], ["Si", 0.7931, 0.2597, 0.3604], ["O", 0.9225, 0.2642, 0.3284], ["Si", 0.6691, 0.5764, 0.0577], ["B", 0.4673, 0.3836, 0.2166], ["O", 0.1896, 0.3035, 0.6588]]}, "structure_after_r2scan": {"lattice_angstrom": [[12.715, -0.194, 0.036], [-0.194, 12.065, -0.577], [0.036, -0.577, 12.074]], "sites_fractional": [["B", 0.8561, 0.7258, 0.0658], ["O", 0.4013, 0.9294, 0.3808], ["O", 0.2083, 0.1538, 0.0709], ["Si", 0.1273, 0.7394, 0.7265], ["Si", 0.851, 0.9008, 0.8088], ["B", 0.9774, 0.5647, 0.32], ["O", 0.6136, 0.1428, 0.5094], ["B", 0.6497, 0.9933, 0.0097], ["O", 0.6866, 0.5148, 0.1798], ["O", 0.6777, 0.949, 0.4047], ["O", 0.2217, 0.8241, 0.6967], ["O", 0.0436, 0.8168, 0.3715], ["Si", 0.6384, 0.0727, 0.3926], ["O", 0.5614, 0.337, 0.1557], ["B", 0.0176, 0.7103, 0.349], ["O", 0.8003, 0.8204, 0.094], ["B", 0.2945, 0.2678, 0.3951], ["O", 0.9607, 0.406, 0.9542], ["O", 0.2922, 0.7383, 0.3976], ["O", 0.1001, 0.2644, 0.9693], ["O", 0.4532, 0.0922, 0.6002], ["B", 0.3096, 0.6335, 0.4238], ["O", 0.533, 0.0588, 0.3192], ["O", 0.6332, 0.9035, 0.0705], ["O", 0.1945, 0.9292, 0.4234], ["O", 0.8619, 0.7049, 0.5732], ["O", 0.3809, 0.3772, 0.1702], ["O", 0.6152, 0.5418, 0.9819], ["Si", 0.4842, 0.2926, 0.7722], ["B", 0.3263, 0.8072, 0.6797], ["O", 0.1161, 0.4446, 0.5654], ["O", 0.8619, 0.1926, 0.9738], ["Si", 0.868, 0.2216, 0.5792], ["Si", 0.4808, 0.6759, 0.7611], ["Si", 0.7389, 0.7094, 0.5355], ["O", 0.8913, 0.0145, 0.8801], ["B", 0.9191, 0.0011, 0.4821], ["B", 0.4554, 0.5053, 0.3919], ["O", 0.9618, 0.734, 0.0376], ["O", 0.0268, 0.9947, 0.4743], ["B", 0.5735, 0.5729, 0.5628], ["O", 0.2667, 0.8587, 0.2248], ["O", 0.7434, 0.2968, 0.8821], ["B", 0.1551, 0.3047, 0.2626], ["Si", 0.4533, 0.9906, 0.677], ["B", 0.8327, 0.082, 0.9535], ["O", 0.8059, 0.2331, 0.6987], ["O", 0.4575, 0.6115, 0.869], ["B", 0.4406, 0.9999, 0.3065], ["O", 0.5498, 0.6009, 0.6721], ["B", 0.7943, 0.3135, 0.7844], ["O", 0.2753, 0.332, 0.0101], ["Si", 0.6821, 0.3804, 0.1798], ["O", 0.4203, 0.4585, 0.0047], ["O", 0.7528, 0.3196, 0.0812], ["O", 0.84, 0.4185, 0.7777], ["O", 0.4976, 0.423, 0.3229], ["O", 0.549, 0.7889, 0.7989], ["O", 0.8058, 0.6236, 0.0476], ["B", 0.195, 0.267, 0.0583], ["O", 0.0294, 0.7541, 0.6445], ["B", 0.9273, 0.7803, 0.633], ["O", 0.6388, 0.7215, 0.1236], ["O", 0.089, 0.7642, 0.8556], ["O", 0.297, 0.451, 0.6672], ["B", 0.6912, 0.8171, 0.0973], ["B", 0.5387, 0.1641, 0.5888], ["O", 0.8593, 0.913, 0.4366], ["Si", 0.4664, 0.0918, 0.9097], ["B", 0.9768, 0.3552, 0.3142], ["O", 0.0593, 0.6137, 0.3869], ["O", 0.5666, 0.0329, 0.9571], ["O", 0.3777, 0.1114, 0.0023], ["O", 0.0796, 0.3387, 0.3371], ["O", 0.8828, 0.7877, 0.8586], ["O", 0.9371, 0.6602, 0.2798], ["O", 0.5037, 0.2093, 0.8667], ["O", 0.7463, 0.0457, 0.0076], ["O", 0.1654, 0.6137, 0.7077], ["O", 0.5774, 0.9642, 0.6839], ["O", 0.9882, 0.2692, 0.592], ["O", 0.9405, 0.4594, 0.3006], ["O", 0.2405, 0.2509, 0.3041], ["O", 0.384, 0.884, 0.6266], ["B", 0.2845, 0.341, 0.6891], ["O", 0.8932, 0.8827, 0.681], ["Si", 0.5047, 0.5049, 0.9208], ["Si", 0.95, 0.4622, 0.8319], ["Si", 0.0834, 0.3469, 0.6435], ["O", 0.3611, 0.2906, 0.7412], ["O", 0.0456, 0.4065, 0.7635], ["O", 0.4949, 0.5303, 0.4958], ["Si", 0.9785, 0.7207, 0.9047], ["Si", 0.2133, 0.5282, 0.6107], ["O", 0.5301, 0.4131, 0.8196], ["O", 0.9603, 0.5926, 0.8535], ["O", 0.6803, 0.7877, 0.6291], ["O", 0.7323, 0.7684, 0.4216], ["O", 0.3748, 0.5666, 0.3582], ["O", 0.8716, 0.0913, 0.5351], ["O", 0.1468, 0.323, 0.1563], ["O", 0.2627, 0.972, 0.0725], ["O", 0.8057, 0.288, 0.4904], ["B", 0.7832, 0.271, 0.9812], ["B", 0.3584, 0.3865, 0.0597], ["O", 0.5534, 0.2562, 0.6616], ["O", 0.2625, 0.5965, 0.5149], ["Si", 0.289, 0.8607, 0.3582], ["O", 0.3503, 0.2837, 0.4774], ["B", 0.3038, 0.9457, 0.1687], ["O", 0.4137, 0.0174, 0.8039], ["B", 0.2837, 0.0808, 0.0462], ["B", 0.7565, 0.8801, 0.4206], ["Si", 0.6318, 0.8609, 0.7318], ["B", 0.0883, 0.9124, 0.4242], ["O", 0.3708, 0.7136, 0.7113], ["O", 0.7217, 0.3524, 0.3004], ["O", 0.7304, 0.1413, 0.3314], ["O", 0.6743, 0.5915, 0.5232], ["O", 0.7247, 0.9062, 0.8148], ["B", 0.0292, 0.3311, 0.9644], ["O", 0.3852, 0.0148, 0.2128], ["Si", 0.7889, 0.2621, 0.3567], ["O", 0.908, 0.2658, 0.3056], ["Si", 0.6839, 0.599, 0.0843], ["B", 0.478, 0.3802, 0.2158], ["O", 0.1895, 0.2833, 0.669]]}, "run_times": ["r²SCAN and HSE06 on the channel's crystal in our DFT code (4 atoms): 11 s on 16 vCPUs (Intel Xeon).", "melt, quench and vibrations of the glass with PET-MAD, 6 runs (127 atoms): 986 to 2,256 s each on 4 vCPUs (AMD EPYC, Intel Xeon).", "r²SCAN relaxation of the glass in our DFT code, 6 runs (127 atoms): 187 to 671 s each on 16 vCPUs (AMD EPYC).", "levels of the glass in our DFT code, once with HSE06 and twice with dielectric-dependent PBE0, 6 runs (127 atoms): 265 to 367 s each on 16 vCPUs (AMD EPYC, Intel Xeon).", "melt and quench of the insulator on the channel with PET-MAD, 10 runs (312 atoms): 804 to 2,173 s each on 16 vCPUs (AMD EPYC, Intel Xeon).", "r²SCAN relaxation of the stack in our DFT code, 10 runs (402 atoms): 399 to 2,012 s each on 16 vCPUs (AMD EPYC, Intel Xeon)."]}